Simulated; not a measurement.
{"formula": "Sc2C", "space_group": "P-3m1", "property": "surface energy and work function", "of": {"face": "(0 1 -1 3)", "termination": "Sc, with C at 0.51 Å beneath it as cut"}, "method": {"name": "r²SCAN on a slab", "program": "dft", "known_error": "In our r²SCAN tests on four faces of Fe and Ni, work functions were 0.25 to 1.0 eV too low, and Fe's mean surface energy matched measurement; other magnets' are untested."}, "notes": ["The slab was started in the crystal's magnetic order, and no other was tried at the face.", "The surface stress is rough: in our test on one face of a metal, it went from 0.8 to 1.9 N/m with the mesh and the thickness.", "The cut breaks 37.7 Sc–Sc (3.12 to 3.70 Å) and 5.8 Sc–C (2.28 Å) bonds per nm², for the two new faces together.", "The slab is bare and stoichiometric. A learned potential (PET-OMat) chose its cut and starting positions, from which r²SCAN relaxed it. A reconstruction may have been missed, and no other thickness was tried.", "The remaining notes are on the crystal's structure and ground state.", "A real form can lie above another if it is made at high pressure or temperature. DFT can also misrank two forms, as r²SCAN puts rutile above anatase, and hcp Co above bcc."], "caution": "The crystal's structure or ground state is in some doubt; see the notes after the results.", "values": {"surface_energy_J_per_m2": 1.2, "work_function_eV": 3.13, "tensile_surface_stress_averaged_over_directions_N_per_m": 0.9, "outer_atoms_move_out_from_slab_middle_A": {"Sc": -0.12}}, "structure": {"cell": {"a": 3.338, "c": 5.611}, "sites": [["Sc", "2d", "1/3", "2/3", 0.2185], ["C", "1a", 0, 0, 0]], "relaxed_in": "r²SCAN", "starting_structure": "a calculated one from the Materials Project", "slab": {"atoms": 42, "thickness_A": 11.0, "surface_cell": {"a": 3.34, "b": 20.66, "gamma": 90.0}}}, "ground_state": {"method": "r²SCAN", "program": "dft", "energy_above_hull_meV_per_atom": 25, "magnetic_order": "antiferromagnetic"}, "notes_on_the_results": {"notes": ["Another cut of this face gives 1.21 J/m².", "The remaining notes are on the crystal's structure and ground state.", "The crystal lies 25 meV per atom above another structure of this formula, one built by analogy with a form of Lu₂C, in space group R-3m.", "Only some starts reach its moments, and DFT often gives such a metal moments that the real one lacks, so this one's may not be real."]}, "run_times": {"this_property": ["The learned potential PET-OMat, first guess at the structure, which DFT may not use (6 atoms): 8 s on 4 vCPUs (Intel Xeon).", "The learned potential PET-OMat, screening and relaxations of candidate slabs, 2 runs (at most 96 atoms): 84 s (12 faces) and 86 s (1 face) on 16 vCPUs.", "r²SCAN relaxation in a fixed cell, 3 runs (spin-polarised, cell with vacuum): from 1.8 min (6 atoms, 121 k-points, 7 steps) to 76 min (42 atoms, 22 k-points, 16 steps) on 16 vCPUs, summing to 1.8 h.", "r²SCAN single point (6 atoms, 289 k-points, spin-polarised, cell with vacuum): 52 s on 4 vCPUs (AMD EPYC).", "r²SCAN single point, 4 runs (spin-polarised): from 17 s (6 atoms, 1,734 k-points) to 12 min (42 atoms, 51 k-points, cell with vacuum) on 16 vCPUs, summing to 23 min.", "Together these used 35 vCPU-hours.", "These runs were for 3 cuts of its faces together."]}}